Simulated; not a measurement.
{"material": "amorphous SiO₂/largely crystalline HfO₂ with an oxide layer of 75% Nb and 25% Ga", "family": "dipole layers between amorphous silica and largely crystalline hafnia", "design": {"dopant": "Ga", "codopant": "Nb", "share": 75}, "added_cations_1e14_per_cm2": {"Ga": 1.81, "Nb": 5.44}, "method": "Learned potentials made this structure. NEP89 quenched the two films, and PET-MAD relaxed them, and then, with every mass set to 25 u, melted the middle of the stack at 5000 K, held it at 3200 K for 4.5 ps, cooled it to 1400 K in 9 ps and then to 100 K, and relaxed it. r²SCAN at 500 eV (PAW, Γ point, dipole correction) then relaxed it for up to 12 steps, towards 0.12 eV/Å. Atoms tagged 0 stayed where the potentials put them, and those tagged 2 moved as one body. The undoped stacks' and crystalline oxides' values were calculated beforehand in the DFT code, with the same PAW files. A threshold shift is the vacuum step of a blank, which is the same stack with a layer of HfO₂, less this stack's.", "check_against_measurements": "This method missed its check: for six elements, differences between mean shifts were 0.32 V off, where 0.25 was allowed and predicting no change gives 0.44. That supports a large change's direction, and not its size. The other quantities are unchecked. No measured shift was compared for Ga. No measured shift was compared for Nb.", "limits": "There is no silicon channel, gate metal or fixed charge, and the layer was put at the interface by hand. The potentials have no explicit long-range electrostatics. PET-MAD's energies favour large dipoles more than r²SCAN's do, so it probably exaggerates differences between layers. The slab's free faces can set its gap. The melt's height is fixed by an assumed volume for each oxide, which the added thickness mostly repeats.", "note": "This is one small glass. Its step scatters from glass to glass by 0.6 to 1.2 V, depending on the layer, so only the mean of many is a prediction. A state's shares are as the DFT code divides it among the atoms, and another division would give other shares.", "zero_of_the_shifts": "The blank only adds HfO₂ to HfO₂, which should shift nothing, yet its vacuum step lies 0.26 ± 0.05 V from that of the stack with no layer, for an unknown cause. So the zero of these shifts is unsure by about that much, and those from the blank were mostly more negative than the measured ones. This layer's mean shift is negative from the blank and positive from the stack with no layer, so the calculation doesn't show which way it moves a threshold.", "threshold_shift_of_all_cells_V": {"mean": -0.053, "standard_error": 0.064, "cells": 125, "mean_from_the_stack_with_no_layer": 0.201}, "r2SCAN": {"vacuum_step_hafnia_less_silica_eV": -1.751, "slab_gap_eV": 3.632, "highest_filled_state_shares": {"O": 0.94, "Si": 0.0, "Hf": 0.05, "Ga": 0.0, "Nb": 0.01}, "lowest_empty_state_shares": {"O": 0.33, "Si": 0.0, "Hf": 0.04, "Ga": 0.01, "Nb": 0.63}, "threshold_shift_V": 0.368, "largest_force_left_eV_per_angstrom": 0.095, "dopants": {"Ga": {"effective_coordination_number": 3.93, "oxygen_bond_angstrom": 1.828, "share_of_its_oxygens_on_Si": 0.38, "share_of_its_oxygens_on_Hf": 0.25}, "Nb": {"effective_coordination_number": 4.4, "oxygen_bond_angstrom": 1.904, "share_of_its_oxygens_on_Si": 0.04, "share_of_its_oxygens_on_Hf": 0.61}}, "Si_O_Si_bridges": 45, "oxygens_on_one_Si": 6, "O_O_bonds": 0}, "structure_from_the_learned_potentials": {"cell_angstrom": [10.5, 10.5, 30.0], "elements": "O O O O O O O O Si O Si O O O Si O Si O O Si O Si O O Si Si Si O O O Si O O O Si O Si O O O Si O O O O O O O O Si Si Si Si O Si O O O O Si O O Si O Si O Si O O O Si Si Hf O O Hf Hf O O O O Hf O O O O O Hf O Hf O O O O Hf O O Hf O Hf O Hf O O O O O O Hf O O O O Hf Hf Hf O Hf O O Hf O O O Hf O Hf O O O Hf Hf O O Hf O Hf O O O Hf O Hf O Ga Nb O O Nb O Nb O O O O Ga O Nb O O O O Nb O Nb O O O O O", "tags": "00101010110110110010100000011110010101010110100010100010111100111010101121212222121221211112112121121212221122221211212211212212212211211112121111111111111111111111111111", "positions_angstrom": [[5.346, 7.885, 5.728], [6.791, 5.822, 6.129], [6.715, 8.645, 9.674], [0.037, 2.566, 6.944], [5.935, 6.744, 14.46], [3.437, 4.273, 8.363], [8.627, 5.278, 12.31], [1.665, 0.792, 5.976], [3.764, 8.797, 11.535], [6.146, 0.566, 10.361], [1.586, 2.216, 6.738], [7.236, 4.863, 10.113], [0.193, 9.056, 10.888], [2.336, 8.826, 7.474], [7.272, 10.221, 9.582], [1.981, 3.136, 10.466], [7.77, 0.373, 6.576], [4.191, 5.452, 6.104], [7.282, 1.56, 13.234], [1.474, 7.513, 7.951], [9.73, 3.531, 17.725], [8.383, 5.905, 6.398], [7.542, 0.557, 8.172], [5.347, 9.317, 7.924], [9.937, 8.491, 6.188], [5.214, 8.133, 9.039], [2.143, 9.734, 6.113], [0.31, 3.794, 12.255], [4.828, 8.529, 12.716], [2.348, 8.186, 11.959], [9.913, 10.389, 11.387], [5.153, 6.782, 8.124], [8.458, 3.424, 8.263], [2.241, 2.082, 12.978], [2.932, 2.97, 9.178], [3.675, 10.347, 11.054], [5.375, 6.476, 6.526], [6.267, 6.492, 11.889], [8.534, 5.994, 8.023], [0.352, 3.196, 15.31], [9.028, 3.075, 6.765], [2.646, 8.268, 16.605], [9.862, 4.871, 10.024], [8.937, 9.77, 6.277], [0.41, 6.479, 11.783], [9.098, 7.178, 5.651], [3.725, 9.862, 5.672], [1.899, 6.135, 7.171], [8.64, 10.434, 10.404], [8.52, 4.809, 9.133], [6.096, 7.574, 13.075], [2.922, 4.879, 6.932], [5.168, 9.394, 6.296], [10.449, 7.977, 7.642], [8.632, 9.182, 13.882], [0.84, 8.941, 5.409], [4.154, 7.979, 10.187], [0.312, 1.244, 11.336], [9.462, 10.162, 12.926], [1.234, 2.521, 11.81], [6.382, 10.398, 5.863], [2.355, 1.893, 8.124], [1.094, 7.735, 11.031], [4.26, 2.176, 9.663], [6.015, 2.49, 12.955], [8.192, 1.866, 6.068], [4.691, 1.077, 10.733], [2.261, 3.598, 6.14], [1.572, 7.271, 9.543], [8.988, 4.465, 5.913], [10.095, 5.09, 11.625], [7.128, 5.148, 11.704], [3.948, 2.506, 24.166], [1.52, 9.599, 18.779], [2.659, 4.259, 24.536], [5.632, 0.892, 18.952], [1.283, 4.258, 23.066], [0.16, 9.508, 22.77], [7.94, 6.001, 22.575], [7.935, 9.503, 22.575], [4.22, 0.759, 20.562], [3.945, 9.506, 24.167], [6.302, 0.518, 16.938], [5.414, 6.007, 22.768], [5.099, 7.756, 24.587], [6.651, 4.273, 20.868], [2.687, 9.506, 22.583], [5.479, 4.319, 18.985], [1.591, 4.167, 20.905], [6.964, 1.378, 15.241], [7.97, 2.886, 15.799], [7.905, 7.755, 24.528], [1.654, 0.793, 20.919], [6.5, 7.786, 16.844], [1.282, 7.759, 23.068], [9.265, 7.67, 20.723], [2.654, 0.756, 24.538], [2.934, 9.672, 20.415], [9.766, 9.8, 19.819], [3.95, 6.006, 24.164], [6.971, 0.79, 20.835], [6.534, 4.258, 23.061], [4.08, 8.014, 20.496], [10.345, 7.759, 24.591], [5.101, 4.257, 24.588], [2.657, 7.759, 24.539], [3.034, 2.82, 15.825], [1.254, 0.811, 16.904], [9.193, 9.506, 24.159], [2.69, 6.01, 22.582], [0.163, 2.509, 22.77], [5.409, 9.508, 22.771], [0.878, 6.38, 16.025], [9.195, 2.507, 24.16], [7.727, 9.388, 17.148], [0.207, 7.882, 19.324], [5.096, 0.758, 24.59], [2.939, 2.494, 20.392], [7.903, 0.759, 24.524], [10.344, 0.757, 24.588], [0.216, 4.028, 19.462], [10.044, 5.934, 19.172], [7.906, 4.26, 24.537], [6.828, 7.602, 20.933], [6.526, 0.758, 23.058], [7.937, 2.515, 22.576], [7.931, 9.247, 20.579], [0.166, 6.009, 22.775], [10.348, 4.256, 24.59], [9.74, 2.001, 19.855], [1.28, 0.758, 23.066], [9.195, 6.005, 24.162], [6.099, 4.522, 16.707], [4.496, 5.965, 18.105], [6.529, 7.758, 23.058], [1.504, 7.838, 20.966], [3.102, 6.37, 20.481], [4.022, 4.535, 20.382], [4.376, 2.581, 18.814], [2.688, 2.504, 22.584], [8.208, 5.961, 20.448], [5.411, 2.508, 22.77], [7.957, 2.622, 20.517], [9.224, 4.23, 20.832], [9.737, 7.114, 16.006], [5.525, 6.265, 16.292], [3.734, 6.004, 15.659], [6.873, 9.621, 18.931], [2.408, 6.232, 16.982], [4.8, 1.852, 12.138], [0.108, 0.667, 18.735], [7.967, 10.052, 15.141], [6.903, 2.6, 18.775], [7.429, 5.272, 18.664], [1.494, 2.334, 18.871], [3.416, 1.838, 14.324], [6.324, 3.971, 12.456], [2.782, 10.051, 16.86], [4.006, 10.224, 18.269], [1.771, 4.538, 17.716], [7.387, 8.536, 13.093], [3.435, 0.192, 15.242], [1.401, 2.887, 16.628], [9.578, 8.09, 14.534], [8.168, 4.272, 17.033], [2.021, 6.852, 18.798], [9.407, 8.166, 17.526], [5.274, 2.365, 14.458], [9.213, 0.438, 17.588], [8.578, 5.697, 16.007]]}, "structure_after_r2SCAN": {"cell_angstrom": [10.5, 10.5, 30.0], "elements": "O O O O O O O O Si O Si O O O Si O Si O O Si O Si O O Si Si Si O O O Si O O O Si O Si O O O Si O O O O O O O O Si Si Si Si O Si O O O O Si O O Si O Si O Si O O O Si Si Hf O O Hf Hf O O O O Hf O O O O O Hf O Hf O O O O Hf O O Hf O Hf O Hf O O O O O O Hf O O O O Hf Hf Hf O Hf O O Hf O O O Hf O Hf O O O Hf Hf O O Hf O Hf O O O Hf O Hf O Ga Nb O O Nb O Nb O O O O Ga O Nb O O O O Nb O Nb O O O O O", "tags": "00101010110110110010100000011110010101010110100010100010111100111010101121212222121221211112112121121212221122221211212211212212212211211112121111111111111111111111111111", "positions_angstrom": [[5.346, 7.885, 5.728], [6.791, 5.822, 6.129], [6.734, 8.644, 9.655], [0.037, 2.566, 6.944], [5.986, 7.076, 14.57], [3.437, 4.273, 8.363], [8.604, 5.273, 12.328], [1.665, 0.792, 5.976], [3.732, 8.868, 11.532], [6.131, 0.544, 10.366], [1.586, 2.216, 6.738], [7.239, 5.036, 10.106], [0.096, 9.078, 11.066], [2.336, 8.826, 7.474], [7.273, 10.226, 9.581], [1.99, 3.183, 10.463], [7.77, 0.373, 6.576], [4.191, 5.452, 6.104], [7.279, 2.139, 13.348], [1.474, 7.513, 7.951], [9.664, 4.241, 17.907], [8.383, 5.905, 6.398], [7.542, 0.557, 8.172], [5.347, 9.317, 7.924], [9.937, 8.491, 6.188], [5.214, 8.133, 9.039], [2.143, 9.734, 6.113], [0.285, 3.822, 12.262], [4.763, 8.634, 12.742], [2.326, 8.234, 11.947], [9.88, 10.489, 11.424], [5.153, 6.782, 8.124], [8.458, 3.424, 8.263], [2.229, 2.235, 13.01], [2.932, 2.97, 9.178], [3.649, 10.426, 11.082], [5.375, 6.476, 6.526], [6.501, 6.829, 11.982], [8.534, 5.994, 8.023], [0.25, 3.97, 15.486], [9.028, 3.075, 6.765], [2.567, 8.993, 16.864], [9.851, 4.855, 10.037], [8.937, 9.77, 6.277], [0.388, 6.496, 11.788], [9.098, 7.178, 5.651], [3.725, 9.862, 5.672], [1.899, 6.135, 7.171], [8.638, 10.492, 10.403], [8.52, 4.809, 9.133], [6.128, 7.87, 13.158], [2.922, 4.879, 6.932], [5.168, 9.394, 6.296], [10.449, 7.977, 7.642], [8.48, 9.726, 14.036], [0.84, 8.941, 5.409], [4.163, 8.037, 10.201], [0.373, 1.275, 11.307], [9.354, 10.525, 12.957], [1.232, 2.585, 11.798], [6.382, 10.398, 5.863], [2.355, 1.893, 8.124], [1.047, 7.782, 11.061], [4.265, 2.195, 9.67], [5.913, 2.843, 12.918], [8.192, 1.866, 6.068], [4.708, 1.121, 10.76], [2.261, 3.598, 6.14], [1.522, 7.35, 9.561], [8.988, 4.465, 5.913], [10.068, 5.111, 11.634], [7.119, 5.374, 11.69], [3.882, 3.302, 24.35], [1.447, 10.364, 18.966], [2.593, 5.056, 24.72], [5.588, 1.658, 19.112], [1.216, 5.054, 23.25], [0.094, 10.305, 22.954], [7.874, 6.798, 22.76], [7.868, 10.299, 22.759], [4.16, 1.538, 20.745], [3.879, 10.302, 24.351], [6.232, 1.266, 17.084], [5.347, 6.803, 22.952], [5.033, 8.552, 24.771], [6.576, 5.046, 21.057], [2.62, 10.303, 22.768], [5.396, 5.105, 19.159], [1.512, 4.959, 21.079], [6.869, 2.041, 15.336], [7.844, 3.551, 15.964], [7.838, 8.551, 24.712], [1.589, 1.576, 21.105], [6.403, 8.525, 16.886], [1.216, 8.555, 23.252], [9.191, 8.443, 20.896], [2.588, 1.553, 24.722], [2.872, 10.458, 20.61], [9.712, 10.569, 20.012], [3.884, 6.802, 24.348], [6.9, 1.574, 21.0], [6.468, 5.054, 23.245], [3.996, 8.791, 20.69], [10.279, 8.555, 24.775], [5.035, 5.053, 24.773], [2.59, 8.556, 24.723], [2.927, 3.481, 15.826], [1.182, 1.574, 17.101], [9.127, 10.302, 24.343], [2.624, 6.806, 22.767], [0.097, 3.305, 22.954], [5.343, 10.305, 22.955], [0.78, 7.148, 16.303], [9.129, 3.304, 24.344], [7.624, 10.102, 17.286], [0.133, 8.64, 19.508], [5.03, 1.554, 24.775], [2.88, 3.28, 20.563], [7.837, 1.555, 24.708], [10.277, 1.554, 24.772], [0.137, 4.8, 19.641], [9.959, 6.694, 19.345], [7.84, 5.056, 24.721], [6.761, 8.397, 21.112], [6.46, 1.554, 23.243], [7.871, 3.312, 22.76], [7.869, 10.031, 20.755], [0.1, 6.806, 22.959], [10.282, 5.052, 24.774], [9.666, 2.77, 20.059], [1.214, 1.554, 23.25], [9.129, 6.802, 24.346], [5.959, 5.148, 16.947], [4.437, 6.732, 18.258], [6.463, 8.554, 23.242], [1.423, 8.622, 21.15], [3.015, 7.148, 20.676], [3.936, 5.317, 20.557], [4.333, 3.348, 19.007], [2.622, 3.3, 22.768], [8.126, 6.74, 20.618], [5.344, 3.305, 22.954], [7.888, 3.406, 20.704], [9.15, 5.011, 21.006], [9.588, 7.752, 16.285], [5.502, 6.918, 16.426], [3.701, 6.802, 15.821], [6.826, 10.382, 19.085], [2.369, 6.989, 17.165], [4.867, 1.934, 12.136], [0.027, 1.441, 18.908], [7.864, 10.715, 15.246], [6.886, 3.385, 18.92], [7.33, 6.042, 18.849], [1.439, 3.116, 19.047], [3.302, 2.348, 14.432], [6.072, 4.316, 12.321], [2.692, 10.773, 17.102], [3.946, 10.994, 18.473], [1.77, 5.259, 17.823], [7.232, 9.032, 13.29], [3.391, 0.817, 15.489], [1.351, 3.63, 16.748], [9.398, 8.678, 14.788], [8.035, 4.873, 17.263], [1.934, 7.558, 18.998], [9.281, 8.903, 17.742], [5.147, 2.844, 14.417], [9.138, 1.181, 17.768], [8.418, 6.348, 16.283]]}, "run_times": ["melt and quench of 2 cells with the learned potential PET-MAD, 64 runs (170 atoms): 2,083 to 6,668 s each on 4 vCPUs (AMD EPYC, Intel Xeon).", "r²SCAN relaxation, 128 runs (170 atoms): 102 to 1,479 s each on 16 vCPUs (AMD EPYC, Intel Xeon).", "HSE06 single point, 4 runs (170 atoms): 487 to 857 s each on 16 vCPUs (AMD EPYC, Intel Xeon)."]}